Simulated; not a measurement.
{"formula": "CaTcO4Br", "space_group": "C2/m", "property": "effective masses", "method": {"name": "r²SCAN without spin–orbit coupling or phonons, as the bare bands' conductivity masses, averaged over each edge's carriers at 300 K", "program": "The DFT code and BoltzTraP2 26.3.1"}, "notes": ["A carrier's mass is the harmonic mean over directions.", "The distance to the next band is the least at one k-point, among the states within 0.1 eV of the edge.", "Values are capped at 50 mₑ. A heavier mass is only rough, and the interpolation's noise can make it far too light.", "Coordinates of k are in the reciprocal axes of the conventional cell.", "The remaining notes are on the crystal's structure and ground state.", "The gap in r²SCAN is typically 20 to 30% too narrow, by our tests."], "caution": "Some of these results are doubtful; see the notes after them.", "values": {"electron_mass_mₑ": 5.1, "electron_masses_by_direction_mₑ": {"at 3° from a": 3.6, "along b": 3.6, "at 3° from the normal to the ab plane": 31}, "electron_density_of_states_mass_mₑ": 4.8, "effective_density_of_conduction_states_at_300_K_per_cm3": 2.6e+20, "conduction_bottom_at": "Γ", "distance_to_the_next_conduction_band_eV": 0.02, "hole_mass_mₑ": 10, "hole_masses_by_direction_mₑ": {"along b": 5.3, "along a": 9.5, "normal to the ab plane": "over 50"}, "hole_density_of_states_mass_mₑ": 9.9, "effective_density_of_valence_states_at_300_K_per_cm3": 7.9e+20, "valence_top_at": "zone-boundary point k = (1, 0, −0.5)", "distance_to_the_next_valence_band_eV": 0.1}, "structure": {"cell": {"a": 10.317, "b": 7.305, "c": 9.74, "beta": 117.48}, "sites": [["Ca", "4i", 0.1895, 0, 0.2033], ["Tc", "4i", 0.3759, 0, 0.6734], ["O", "4i", 0.2708, 0, 0.4765], ["O", "4i", 0.443, 0, 0.2827], ["O", "8j", 0.1627, 0.3099, 0.2502], ["Br", "4i", 0.117, 0, 0.8857]], "relaxed_in": "r²SCAN", "starting_structure": "a calculated one from the Alexandria database"}, "ground_state": {"method": "r²SCAN", "program": "dft", "energy_above_hull_meV_per_atom": 3, "magnetic_order": "none"}, "notes_on_the_results": {"notes": ["Holes, whose edge lies at the zone-boundary point k = (1, 0, −0.5): 5.29 mₑ along b, 9.51 along a and 530 normal to the ab plane, with a harmonic mean of 10.1. Their density-of-states mass, with all bands and valleys, is 9.94 mₑ. At the edge's own wavevector, the next band lies 0.29 eV lower. Among the states within 0.1 eV of the edge, that vertical distance falls to about 0.10 eV.", "The remaining notes are on the crystal's structure and ground state.", "The crystal's relaxation moved far from the starting structure."], "on_the_method": {"known_error": "We have no test on bands as narrow as its electrons' and holes', whose masses depend strongly on the functional, and whose real carriers often hop as small polarons."}}, "run_times": {"this_property": ["r²SCAN single point with band energies, 4 runs (14 atoms, 40 k-points): from 12 s (bands at 55 k-points) to 40 s (bands at 282 k-points) on 16 vCPUs (Intel Xeon), summing to 1.8 min.", "r²SCAN single point with band energies, 2 runs (14 atoms, 40 k-points): 12 s (bands at 1 k-point) and 18 s (bands at 14 k-points) on 4 vCPUs (Intel Xeon).", "BoltzTraP2, band interpolation and Boltzmann transport (14 atoms, 7 bands, 311 irreducible k-points): 5 s on 4 vCPUs (AMD EPYC).", "Together these used 30 vCPU-minutes."]}}